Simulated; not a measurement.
{"formula": "AgAuBi6", "space_group": "R-3", "property": "electric field gradients and quadrupole couplings", "method": {"name": "r²SCAN+rVV10", "program": "dft", "known_error": "These runs use's own PAW data, which differ from the ground state's."}, "notes": ["Spin–orbit coupling is left out, which can move the gradients at and beside Au and Bi. In our tests it moved some heavy elements' by next to nothing, and Bi's in Bi₂Se₃ by over half."], "caution": "Some of these results are doubtful; see the notes after them.", "structure": {"cell": {"a": 7.176, "c": 15.365}, "sites": [["Ag", "3a", 0, 0, 0], ["Au", "3b", 0, 0, 0.5], ["Bi", "18f", 0.0042, 0.2808, 0.2506]], "relaxed_in": "r²SCAN+rVV10", "starting_structure": "a calculated one from the Alexandria database"}, "values": {"sites": {"Ag": {"Vzz_1e21_V_per_m2": 5.21, "asymmetry": 0.0}, "Au": {"Vzz_1e21_V_per_m2": 11.8, "asymmetry": 0.0, "isotope": "197Au", "quadrupole_coupling_size_MHz": 156, "highest_NQR_line_MHz": 78.2}, "Bi": {"Vzz_1e21_V_per_m2": -12.5, "asymmetry": 0.64, "Vzz_axis": "at 65° to its shortest bond (to Au)", "isotope": "209Bi", "quadrupole_coupling_size_MHz": 127, "highest_NQR_line_MHz": 20.5}}}, "ground_state": {"method": "r²SCAN+rVV10", "program": "dft", "energy_above_hull_meV_per_atom": 126, "magnetic_order": "none"}, "notes_on_the_results": {"notes": ["The gradients are for atoms at rest. Vzz is the tensor's principal value of largest size. A coupling is the size of eQVzz/h, for the isotope's tabulated quadrupole moment Q (Stone, IAEA, INDC(NDS)-0833, 2021, and for Bi arXiv:2503.19488).", "At Bi, a coarser mesh of k-points changes the gradient by 8%.", "By Löwdin's projections in the DFT code, Bi's p orbital along the axis of Vzz holds 1.10 electrons, and the two across it 1.04 each on average. These counts move charge from anions to cations, so they compare only between sites with like neighbours, and to about 0.03 electron. In our tests an imbalance of under 0.2 electron followed the gradient poorly.", "The gradient at Au is less sure than the known error says. Those of linear gold(I) were 11 to 38% too small, and those of square-planar gold(III) up to 1.9 mm/s off, most of all where the measured one is near zero.", "At Ag and Au, a coarser mesh of k-points may change the gradient by up to a quarter, or by 0.04 × 10²¹ V/m² where it is small."]}, "run_times": {"this_property": ["r²SCAN+rVV10 single point with electric field gradients (8 atoms, 13×13×13 k-mesh): 42 s on 16 vCPUs (Intel Xeon).", "r²SCAN+rVV10 single point with electric field gradients on a coarser k-mesh as a check (8 atoms, 10×10×10 k-mesh): 2.7 min on 4 vCPUs (Intel Xeon).", "r²SCAN+rVV10 single point (8 atoms, 448 k-points): 10 s on 16 vCPUs (AMD EPYC).", "Together these used 25 vCPU-minutes."]}}